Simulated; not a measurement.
{"formula": "Co2Ge", "space_group": "Pnma", "property": "magnetocrystalline anisotropy and orbital moments", "method": {"name": "r²SCAN with spin–orbit coupling, in the projected form, by second variation, summed by tetrahedra, without the spins' canting", "program": "dft", "known_error": "On 20 ferromagnetic metals in our tests, given their measured structures and orders, it had the measured easy direction for 16 and the anisotropy constant within a factor of two for 10, but another order can reverse its sign. r²SCAN has no unique form for spins that can tilt. On 60 random magnets with small cells, in the DFT code but with smearing, older PAW data and coarser k-meshes, the spin–orbit part in its multicollinear form, which we trust less, differed from the projected form's by a median of 21%, and had the other sign for 6."}, "notes": ["The anisotropy field is 2K/M, the magnetic hardness is √(K/μ₀M²), and the bound on the energy product is for a coercivity as large as that field.", "The anisotropy is for 0 K, and includes the dipolar energy. We haven't tested the orbital moments against measurements.", "An element's sites are numbered as they come in the structure.", "The remaining notes are on the crystal's structure and ground state.", "r²SCAN puts the magnetic metals Cr, Fe and Co too low in energy beside many of their compounds, so one that has been made can seem unstable, most of all where that element is among its competing phases.", "r²SCAN can give a metal moments that are too large, or that the real one lacks, and can choose the wrong order."], "values": {"anisotropy_constant_MJ_per_m3": 0.42, "anisotropy_energy_meV_per_magnetic_atom": 0.044, "easy_axis": "a", "hard_axis": "c", "direction_is_clear_of_the_k_point_error": true, "anisotropy_field_T": 1.8, "magnetic_hardness_parameter": 1.23, "bound_on_the_energy_product_kJ_per_m3": 70, "spin_magnetisation_T": 0.59, "orbital_moments_μB": {"spins along a": {"Co1": 0.059, "Co2": 0.018}, "spins along b": {"Co1": 0.059, "Co2": 0.031}}}, "structure": {"cell": {"a": 4.988, "b": 3.819, "c": 7.144}, "sites": [["Co", "4c", 0.0365, 0.25, 0.2236], ["Co", "4c", 0.1743, 0.25, 0.5624], ["Ge", "4c", 0.2033, 0.25, 0.8954]], "relaxed_in": "r²SCAN", "starting_structure": "a calculated one from the Materials Project"}, "ground_state": {"method": "r²SCAN", "program": "dft", "energy_above_hull_meV_per_atom": 81, "magnetic_order": "ferromagnetic"}, "notes_on_the_results": {"notes": ["Spin–orbit coupling is added to the collinear state by second variation. In r²SCAN the spin moments within atomic spheres are Co1 1.21, Co2 0.75, Ge −0.04 μB.", "The easiest direction is a. Spins along b cost 0.044 meV per magnetic atom more, and along c, the hardest, 0.064. The barrier between the first two is K = 0.42 MJ/m³, to within about 0.03 from the k-points and how they are summed.", "In meV per magnetic atom, the energy along b less that along a is made of +0.0354 from spin–orbit coupling in second variation with smearing, +0.0056 from removing the smearing and +0.0033 from the dipolar fields between the atoms (without a sample's shape). Half the change in each element's spin–orbit energy is Co +0.0390, Ge −0.0048. That splits what two elements cause together equally between them, and would add up to the first part if second order were exact.", "Orbital moments are means over a site's atoms, projected on orthogonalised (Löwdin) atomic orbitals, in second variation, and positive where parallel to the atom's spin.", "The dipolar part is summed over the spin density of the run without spin–orbit coupling. It leaves out each atom's field on itself, taking an atom to be all the points that lie nearest to it.", "In its projected form, r²SCAN sees the spin density only along the direction that is being tested, so a tilt of the spins away from that direction has no exchange field. Symmetry lets the spins cant when they lie along some of these directions. The projected form leaves out the energy of that canting, which can exceed the whole anisotropy, and reverse its sign.", "The finest k-mesh has 2,880 points. The directions' energies are summed on it by tetrahedra, which have no smearing but converge more slowly with the k-mesh. The density, the spin and orbital moments and the elements' shares have a Gaussian smearing of 0.1 eV. The PAW data and the cutoff, of 561 eV, are the defaults of the DFT code."]}, "run_times": {"this_property": ["r²SCAN single point (12 atoms, 360 k-points, spin-polarised): 5.6 min on 8 vCPUs (Intel Xeon).", "NumPy and SciPy, dipolar sum over the spin density: 18 s on 8 vCPUs (Intel Xeon).", "r²SCAN single point with force-theorem magnetic anisotropy, continued from the converged state (12 atoms, 360 k-points, 2,880-point k-mesh for the non-self-consistent bands, spin-polarised): 7.2 min on 8 vCPUs (Intel Xeon).", "Together these used 1.8 vCPU-hours."]}}